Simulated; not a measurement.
{"formula": "Ta2AlC", "space_group": "P6_3/mmc", "property": "relaxed structure and ground state", "method": {"name": "rev-vdW-DF2", "program": "VASP 6.6.1", "in_general": "The crystal is relaxed with density functional theory in VASP, a plane-wave PAW code, using rev-vdW-DF2, a nonlocal van der Waals functional, with spin. DFT starts from a learned potential's guess (PET-MAD or PET-OMat) where that lies near the starting structure, and from the starting structure too where the guess goes far. A few collinear magnetic orders are tried wherever a moment survives, and the relaxation keeps the starting symmetry unless such an order lowers it. All this is at 0 K, for perfectly ordered crystals, without zero-point energy, spin–orbit coupling or a Hubbard U. VASP gives the energies, forces and stresses, and our own optimiser moves the atoms and the cell, with the stress corrected for the finite cutoff."}, "values": {"volume_Å3_per_atom": 14.3, "density_g_per_cm3": 11.64, "formation_energy_eV_per_atom": -0.562, "band_gap_eV": 0.0, "magnetic_order": "none"}, "structure": {"cell": {"a": 3.084, "c": 13.894}, "sites": [["Ta", "4f", "1/3", "2/3", 0.5903], ["Al", "2c", "1/3", "2/3", 0.25], ["C", "2a", 0, 0, 0]], "relaxed_in": "rev-vdW-DF2", "starting_structure": "a calculated one from the Materials Project", "before_relaxation": {"space_group": "P6_3/mmc", "cell": {"a": 3.08, "c": 13.933}, "sites": [["Ta", "4f", "1/3", "2/3", 0.5899], ["Al", "2c", "1/3", "2/3", 0.25], ["C", "2a", 0, 0, 0]]}}, "notes_on_the_results": {"notes": ["Relaxed Ta₂AlC: space group P6_3/mmc, 8 atoms in the primitive cell, 14.30 Å³ per atom, 11.64 g/cm³", "Neighbours: Ta has 3 C at 2.18 Å, 3 Al at 2.84 Å and 9 Ta at 3.08 Å. Al has 6 Ta at 2.84 Å and 6 Al at 3.08 Å [anticuboctahedron]. C has 6 Ta at 2.18 Å [CTa₆ octahedron].", "Formation energy: −0.562 eV per atom, from bcc Ta (space group Im-3m), fcc Al (space group Fm-3m) and graphite (space group P6_3/mmc).", "Magnetism: no moments. No lower state came from starting with parallel spins.", "Band gap (rev-vdW-DF2): none, so it is a metal. The density of states at the Fermi level, averaged over about 0.1 eV, is 0.35 per eV per atom."]}, "run_times": {"this_calculation": ["VASP, rev-vdW-DF2 single point, 4 runs (8 atoms): from 26 s (300 k-points, light settings) to 40 s (507 k-points) on 16 vCPUs, summing to 2.3 min.", "The learned potential PET-OMat, finite-difference Hessian to precondition DFT's relaxation, 2 runs (8 atoms): 7 to 9 s each on 4 vCPUs.", "VASP, rev-vdW-DF2 relaxation, 2 runs (8 atoms, 4 steps): 2.0 min (507 k-points) and 2.1 min (300 k-points) on 16 vCPUs.", "VASP, rev-vdW-DF2 single point with band energies (8 atoms, 507 k-points, bands at 114 k-points): 55 s on 16 vCPUs (AMD EPYC).", "Together these used 2.0 vCPU-hours."]}}